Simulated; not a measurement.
{"formula": "Li4Y3ThS8", "space_group": "R-3m", "property": "electric field gradients and quadrupole couplings", "method": {"name": "r²SCAN", "program": "dft", "known_error": "In our tests on 74 crystals, 83 quadrupole couplings of various elements lay typically 10% from the measured ones, and within 25% four times in five, though small ones can be far off."}, "notes": ["The gradients are for atoms at rest. Vzz is the tensor's principal value of largest size. A coupling is the size of eQVzz/h, for the isotope's tabulated quadrupole moment Q (Stone, IAEA, INDC(NDS)-0833, 2021). A site's number counts its element's sites in the structure's order.", "Spin–orbit coupling is left out, which can move the gradients at and beside Th. In our tests it moved some heavy elements' by next to nothing, and Bi's in Bi₂Se₃ by over half.", "We haven't compared a gradient at Th with measurement, so the known error doesn't cover it."], "caution": "Some of these results are doubtful; see the notes after them.", "structure": {"cell": {"a": 7.849, "c": 18.58}, "sites": [["Li", "3a", 0, 0, 0], ["Li", "9e", 0.5, 0, 0], ["Y", "9d", 0.5, 0, 0.5], ["Th", "3b", 0, 0, 0.5], ["S", "6c", 0, 0, 0.2502], ["S", "18h", 0.1645, 0.8355, 0.0814]], "relaxed_in": "r²SCAN", "starting_structure": "a calculated one from the Alexandria database"}, "values": {"sites": {"Li1": {"Vzz_1e21_V_per_m2": 0.02}, "Li2": {"Vzz_1e21_V_per_m2": 0.03}, "Y": {"Vzz_1e21_V_per_m2": -0.97, "asymmetry": 0.73}, "Th": {"Vzz_1e21_V_per_m2": 5.34, "asymmetry": 0.0, "isotope": "229Th", "quadrupole_coupling_size_MHz": 402, "highest_NQR_line_MHz": 121}, "S1": {"Vzz_1e21_V_per_m2": -0.41, "asymmetry": 0.0, "isotope": "33S", "quadrupole_coupling_size_MHz": 0.682, "highest_NQR_line_MHz": 0.341}, "S2": {"Vzz_1e21_V_per_m2": -1.24, "asymmetry": 0.39, "isotope": "33S", "quadrupole_coupling_size_MHz": 2.09, "highest_NQR_line_MHz": 1.07}}}, "ground_state": {"method": "r²SCAN", "program": "dft", "energy_above_hull_meV_per_atom": 36, "magnetic_order": "none"}, "notes_on_the_results": {"notes": ["At Y, Th, S1 and S2, a coarser mesh of k-points may change the gradient by up to a quarter, or by 0.04 × 10²¹ V/m² where it is small.", "At Li1 the asymmetry comes out as 0.00, with Vzz along c, and 7Li's coupling and highest NQR line as 0.022 and 0.011 MHz. Only Vzz is given as a value, and it shows only that the gradient is near zero, since in a metal so small a one may be mostly the k-mesh's noise.", "At Li2 the asymmetry comes out as 0.55, with Vzz at 50° to its shortest bond (to S), and 7Li's coupling and highest NQR line as 0.031 and 0.016 MHz. Only Vzz is given as a value, and it shows only that the gradient is near zero, since in a metal so small a one may be mostly the k-mesh's noise.", "The remaining notes are on the crystal's structure and ground state.", "The ground state's Fermi level lies about 0.5 eV above a gap of about 2.4 eV, with 1 electron between them for every 16 atoms."]}, "run_times": {"this_property": ["r²SCAN single point with electric field gradients, 2 runs (16 atoms): 6 s (7×7×7 k-mesh) and 17 s (676 k-points) on 16 vCPUs."]}}